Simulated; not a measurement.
{"material": "amorphous SiO₂/largely crystalline HfO₂ with an oxide layer of 75% Sr and 25% In", "family": "dipole layers between amorphous silica and largely crystalline hafnia", "design": {"dopant": "Sr", "codopant": "In", "share": 25}, "added_cations_1e14_per_cm2": {"In": 1.81, "Sr": 5.44}, "method": "Learned potentials made this structure. NEP89 quenched the two films, and PET-MAD relaxed them, and then, with every mass set to 25 u, melted the middle of the stack at 5000 K, held it at 3200 K for 4.5 ps, cooled it to 1400 K in 9 ps and then to 100 K, and relaxed it. r²SCAN at 500 eV (PAW, Γ point, dipole correction) then relaxed it for up to 12 steps, towards 0.12 eV/Å. Atoms tagged 0 stayed where the potentials put them, and those tagged 2 moved as one body. The undoped stacks' and crystalline oxides' values were calculated beforehand in the DFT code, with the same PAW files. A threshold shift is the vacuum step of a blank, which is the same stack with a layer of HfO₂, less this stack's.", "check_against_measurements": "This method missed its check: for six elements, differences between mean shifts were 0.32 V off, where 0.25 was allowed and predicting no change gives 0.44. That supports a large change's direction, and not its size. The other quantities are unchecked. No measured shift was compared for In. Measured with Sr alone, in other stacks: the most negative of five caps of unknown dose (Kirsch et al., Applied Physics Letters, 2008), whose shifts were 0.25 to 0.6 V in size (Sivasubramani et al., VLSI Symposium 2007).", "limits": "There is no silicon channel, gate metal or fixed charge, and the layer was put at the interface by hand. The potentials have no explicit long-range electrostatics. PET-MAD's energies favour large dipoles more than r²SCAN's do, so it probably exaggerates differences between layers. The slab's free faces can set its gap. The melt's height is fixed by an assumed volume for each oxide, which the added thickness mostly repeats.", "note": "This is one small glass. Its step scatters from glass to glass by 0.6 to 1.2 V, depending on the layer, so only the mean of many is a prediction. A state's shares are as the DFT code divides it among the atoms, and another division would give other shares.", "zero_of_the_shifts": "The blank only adds HfO₂ to HfO₂, which should shift nothing, yet its vacuum step lies 0.26 ± 0.05 V from that of the stack with no layer, for an unknown cause. So the zero of these shifts is unsure by about that much, and those from the blank were mostly more negative than the measured ones.", "threshold_shift_of_all_cells_V": {"mean": -1.067, "standard_error": 0.08, "cells": 127, "mean_from_the_stack_with_no_layer": -0.805}, "r2SCAN": {"vacuum_step_hafnia_less_silica_eV": 1.249, "slab_gap_eV": 2.064, "highest_filled_state_shares": {"O": 0.94, "Si": 0.0, "Hf": 0.03, "Sr": 0.03, "In": 0.0}, "lowest_empty_state_shares": {"O": 0.63, "Si": 0.31, "Hf": 0.0, "Sr": 0.05, "In": 0.01}, "threshold_shift_V": -2.478, "largest_force_left_eV_per_angstrom": 0.109, "dopants": {"In": {"effective_coordination_number": 3.99, "oxygen_bond_angstrom": 2.087, "share_of_its_oxygens_on_Si": 0.25, "share_of_its_oxygens_on_Hf": 0.62}, "Sr": {"effective_coordination_number": 4.68, "oxygen_bond_angstrom": 2.491, "share_of_its_oxygens_on_Si": 0.42, "share_of_its_oxygens_on_Hf": 0.54}}, "Si_O_Si_bridges": 45, "oxygens_on_one_Si": 6, "O_O_bonds": 0}, "structure_from_the_learned_potentials": {"cell_angstrom": [10.5, 10.5, 29.0], "elements": "O Si O O Si Si O O O O O Si O Si O Si O O Si O O O O Si Si O Si O Si O Si O O O Si Si O O Si O O O Si O Si O Si Si Si O O O Si Si O O O Si O O O O O O O Si O O O O O O O O O Hf Hf O O O O O O O O Hf O O O O O O O Hf O O O O O O Hf Hf O O O O Hf O Hf Hf O O O Hf Hf O O O O Hf O O O Hf O Hf O O O Hf Hf Hf O Hf O Hf O Hf Hf Hf Hf O O Hf Sr In O O O O O O Sr In Sr O O Sr O Sr Sr", "tags": "10000011001001100010110110111100101010111001000100110000111000100000101021221112222212211222121221111221111112211112122111212222222222111122111111111111111111111", "positions_angstrom": [[8.472, 9.271, 9.562], [5.124, 1.172, 6.139], [5.323, 3.706, 8.477], [8.865, 1.651, 5.842], [7.66, 2.62, 6.361], [10.136, 1.412, 6.812], [8.141, 0.876, 12.255], [3.535, 1.19, 9.968], [8.237, 4.099, 6.108], [4.528, 6.225, 8.483], [1.494, 8.69, 12.93], [8.641, 9.618, 7.969], [7.549, 8.554, 5.117], [3.941, 1.638, 12.931], [3.208, 2.74, 11.942], [0.167, 6.698, 8.503], [8.772, 8.165, 7.267], [3.753, 8.69, 8.944], [3.028, 10.186, 9.353], [9.89, 0.076, 7.69], [9.578, 4.47, 10.018], [5.472, 1.183, 12.509], [0.75, 8.021, 7.707], [9.775, 6.108, 14.008], [1.793, 10.047, 12.131], [2.434, 0.303, 8.003], [7.35, 8.405, 10.382], [8.763, 5.134, 14.752], [2.845, 2.66, 10.367], [3.331, 4.098, 9.788], [5.025, 7.752, 8.527], [9.002, 6.321, 5.298], [6.393, 1.551, 10.13], [10.246, 2.674, 7.84], [9.647, 1.591, 12.076], [6.013, 2.256, 8.674], [0.328, 0.365, 12.126], [3.163, 4.462, 7.08], [10.248, 2.998, 9.505], [9.768, 5.777, 12.34], [6.714, 9.528, 11.384], [3.552, 1.296, 5.759], [1.809, 5.321, 6.777], [3.05, 0.277, 12.771], [9.44, 5.14, 6.327], [1.423, 5.681, 8.33], [2.34, 0.419, 6.393], [9.364, 5.882, 10.826], [8.935, 7.883, 5.658], [7.305, 10.165, 7.244], [2.018, 9.71, 10.535], [9.963, 2.601, 13.23], [4.047, 4.688, 8.472], [1.264, 8.144, 6.158], [5.156, 1.198, 7.777], [0.493, 4.634, 6.057], [6.182, 7.769, 9.573], [6.673, 0.72, 11.528], [9.463, 1.964, 10.47], [9.471, 5.82, 7.804], [0.996, 1.225, 5.987], [10.416, 8.448, 5.254], [0.846, 5.943, 14.319], [2.024, 6.709, 5.911], [6.22, 2.295, 5.649], [6.49, 9.203, 6.196], [7.465, 2.416, 7.965], [5.609, 8.139, 7.052], [10.343, 6.972, 10.051], [2.268, 9.375, 5.87], [1.274, 2.741, 9.998], [5.518, 10.246, 5.461], [4.44, 5.041, 23.833], [5.71, 6.825, 18.33], [6.924, 10.29, 22.065], [8.399, 3.29, 23.452], [9.671, 6.804, 19.794], [5.539, 8.559, 20.235], [2.725, 2.978, 18.097], [1.674, 3.287, 22.066], [4.442, 8.539, 23.83], [6.921, 3.291, 22.07], [9.646, 3.298, 21.865], [4.442, 1.54, 23.83], [0.185, 10.104, 18.223], [5.809, 5.041, 22.36], [4.399, 10.292, 21.873], [5.378, 3.144, 18.296], [8.303, 1.604, 19.984], [1.674, 6.787, 22.069], [2.0, 1.535, 23.88], [9.694, 1.542, 23.818], [6.85, 1.557, 16.453], [0.56, 5.037, 22.352], [0.344, 8.556, 20.222], [7.254, 8.541, 23.881], [1.999, 5.034, 23.882], [3.021, 8.566, 19.869], [3.044, 5.032, 19.732], [5.536, 1.5, 20.228], [1.298, 1.523, 18.163], [0.564, 8.536, 22.349], [4.395, 6.792, 21.874], [8.33, 8.352, 19.654], [7.478, 8.206, 16.638], [5.541, 5.006, 20.203], [6.872, 1.527, 18.475], [0.521, 1.654, 16.318], [6.767, 8.696, 18.386], [0.564, 1.536, 22.348], [7.254, 1.539, 23.88], [5.455, 10.321, 18.216], [8.301, 5.344, 19.467], [9.407, 10.294, 19.761], [4.004, 3.149, 19.791], [2.0, 8.538, 23.88], [2.74, 10.45, 18.025], [6.923, 6.79, 22.07], [1.676, 10.287, 22.063], [1.644, 4.989, 18.261], [0.434, 6.754, 18.23], [8.071, 10.356, 18.209], [9.692, 5.042, 23.826], [9.402, 3.389, 19.692], [9.694, 8.538, 23.821], [8.4, 6.788, 23.453], [4.394, 3.295, 21.875], [9.647, 6.791, 21.864], [7.252, 5.04, 23.883], [3.145, 3.286, 23.459], [8.4, 10.288, 23.45], [5.811, 1.539, 22.358], [9.65, 10.29, 21.864], [3.146, 10.286, 23.456], [0.179, 3.539, 18.153], [6.573, 4.846, 18.425], [1.328, 8.602, 16.245], [4.229, 6.864, 19.752], [3.146, 6.786, 23.459], [5.812, 8.54, 22.358], [4.077, 10.34, 19.765], [2.965, 1.472, 20.122], [0.285, 5.024, 20.263], [1.657, 8.585, 18.273], [6.865, 6.79, 14.939], [4.164, 5.921, 16.467], [4.12, 7.117, 14.794], [8.065, 7.035, 10.991], [3.745, 2.221, 14.377], [9.214, 7.651, 14.13], [6.054, 5.079, 16.446], [0.253, 1.575, 20.016], [8.676, 2.922, 15.791], [2.116, 7.559, 14.702], [9.493, 9.557, 16.191], [3.058, 6.935, 17.989], [7.97, 3.31, 18.151], [1.487, 3.364, 14.697], [2.356, 4.927, 16.384], [9.749, 8.653, 12.123], [4.43, 1.493, 16.5]]}, "structure_after_r2SCAN": {"cell_angstrom": [10.5, 10.5, 29.0], "elements": "O Si O O Si Si O O O O O Si O Si O Si O O Si O O O O Si Si O Si O Si O Si O O O Si Si O O Si O O O Si O Si O Si Si Si O O O Si Si O O O Si O O O O O O O Si O O O O O O O O O Hf Hf O O O O O O O O Hf O O O O O O O Hf O O O O O O Hf Hf O O O O Hf O Hf Hf O O O Hf Hf O O O O Hf O O O Hf O Hf O O O Hf Hf Hf O Hf O Hf O Hf Hf Hf Hf O O Hf Sr In O O O O O O Sr In Sr O O Sr O Sr Sr", "tags": "10000011001001100010110110111100101010111001000100110000111000100000101021221112222212211222121221111221111112211112122111212222222222111122111111111111111111111", "positions_angstrom": [[8.487, 9.269, 9.549], [5.124, 1.172, 6.139], [5.323, 3.706, 8.477], [8.865, 1.651, 5.842], [7.66, 2.62, 6.361], [10.136, 1.412, 6.812], [8.119, 0.911, 12.238], [3.53, 1.181, 9.954], [8.237, 4.099, 6.108], [4.528, 6.225, 8.483], [1.476, 8.62, 12.923], [8.641, 9.618, 7.969], [7.549, 8.554, 5.117], [3.912, 1.593, 12.924], [3.244, 2.737, 11.933], [0.167, 6.698, 8.503], [8.772, 8.165, 7.267], [3.753, 8.69, 8.944], [3.014, 10.181, 9.363], [9.89, 0.076, 7.69], [9.569, 4.443, 9.996], [5.435, 1.123, 12.482], [0.75, 8.021, 7.707], [9.788, 5.956, 14.037], [1.741, 9.972, 12.113], [2.434, 0.303, 8.003], [7.374, 8.398, 10.376], [8.818, 4.946, 14.773], [2.844, 2.648, 10.376], [3.321, 4.086, 9.771], [5.025, 7.752, 8.527], [9.002, 6.321, 5.298], [6.385, 1.547, 10.118], [10.246, 2.674, 7.84], [9.658, 1.54, 12.016], [6.013, 2.256, 8.674], [0.252, 0.249, 12.064], [3.163, 4.462, 7.08], [10.25, 2.978, 9.51], [9.69, 5.721, 12.338], [6.738, 9.522, 11.369], [3.552, 1.296, 5.759], [1.809, 5.321, 6.777], [2.976, 0.274, 12.711], [9.44, 5.14, 6.327], [1.423, 5.681, 8.33], [2.34, 0.419, 6.393], [9.363, 5.854, 10.82], [8.935, 7.883, 5.658], [7.305, 10.165, 7.244], [1.999, 9.678, 10.508], [10.086, 2.574, 13.102], [4.047, 4.688, 8.472], [1.264, 8.144, 6.158], [5.156, 1.198, 7.777], [0.493, 4.634, 6.057], [6.206, 7.804, 9.536], [6.663, 0.709, 11.524], [9.46, 1.899, 10.404], [9.471, 5.82, 7.804], [0.996, 1.225, 5.987], [10.416, 8.448, 5.254], [0.876, 5.806, 14.22], [2.024, 6.709, 5.911], [6.22, 2.295, 5.649], [6.49, 9.203, 6.196], [7.465, 2.416, 7.965], [5.609, 8.139, 7.052], [10.356, 6.94, 10.054], [2.268, 9.375, 5.87], [1.276, 2.724, 9.995], [5.518, 10.246, 5.461], [4.439, 4.888, 23.822], [5.682, 6.667, 18.306], [6.923, 10.137, 22.055], [8.398, 3.138, 23.442], [9.66, 6.645, 19.79], [5.535, 8.406, 20.21], [2.707, 2.85, 18.066], [1.673, 3.134, 22.056], [4.441, 8.386, 23.819], [6.92, 3.138, 22.059], [9.646, 3.146, 21.854], [4.441, 1.387, 23.819], [0.18, 9.972, 18.217], [5.808, 4.888, 22.349], [4.398, 10.139, 21.862], [5.363, 2.986, 18.281], [8.303, 1.442, 20.002], [1.673, 6.634, 22.058], [1.999, 1.382, 23.869], [9.693, 1.389, 23.808], [6.871, 1.392, 16.458], [0.56, 4.885, 22.341], [0.343, 8.405, 20.194], [7.253, 8.388, 23.87], [1.998, 4.882, 23.871], [3.007, 8.421, 19.879], [3.041, 4.888, 19.709], [5.524, 1.35, 20.212], [1.3, 1.366, 18.151], [0.563, 8.383, 22.339], [4.395, 6.64, 21.864], [8.331, 8.186, 19.62], [7.432, 8.079, 16.619], [5.536, 4.858, 20.186], [6.869, 1.368, 18.51], [0.515, 1.488, 16.289], [6.75, 8.548, 18.386], [0.563, 1.384, 22.338], [7.254, 1.386, 23.869], [5.445, 10.171, 18.203], [8.295, 5.202, 19.435], [9.408, 10.137, 19.764], [3.994, 3.0, 19.784], [1.999, 8.385, 23.87], [2.736, 10.294, 18.011], [6.922, 6.637, 22.06], [1.676, 10.135, 22.053], [1.616, 4.838, 18.266], [0.421, 6.602, 18.217], [8.054, 10.199, 18.229], [9.692, 4.89, 23.815], [9.411, 3.227, 19.694], [9.693, 8.386, 23.81], [8.399, 6.636, 23.443], [4.393, 3.143, 21.864], [9.646, 6.638, 21.854], [7.251, 4.887, 23.872], [3.144, 3.133, 23.448], [8.399, 10.136, 23.44], [5.81, 1.387, 22.348], [9.649, 10.138, 21.854], [3.146, 10.133, 23.445], [0.146, 3.389, 18.107], [6.562, 4.688, 18.43], [1.275, 8.449, 16.246], [4.22, 6.721, 19.758], [3.145, 6.633, 23.448], [5.811, 8.388, 22.347], [4.069, 10.19, 19.761], [2.952, 1.326, 20.086], [0.29, 4.86, 20.23], [1.64, 8.438, 18.297], [6.866, 6.608, 14.971], [4.171, 5.798, 16.511], [4.123, 6.982, 14.814], [8.068, 7.009, 10.935], [3.753, 2.149, 14.38], [9.216, 7.486, 14.218], [6.045, 4.909, 16.437], [0.254, 1.443, 19.988], [8.707, 2.78, 15.901], [2.113, 7.398, 14.756], [9.46, 9.426, 16.228], [3.045, 6.81, 17.993], [7.951, 3.143, 18.186], [1.489, 3.246, 14.754], [2.332, 4.852, 16.36], [9.688, 8.554, 12.288], [4.463, 1.343, 16.503]]}, "run_times": ["melt and quench of 2 cells with the learned potential PET-MAD, 64 runs (161 atoms): 3,834 to 8,552 s each on 4 vCPUs (AMD EPYC).", "r²SCAN relaxation, 128 runs (161 atoms): 103 to 1,333 s each on 16 vCPUs (AMD EPYC, Intel Xeon).", "HSE06 single point, 4 runs (161 atoms): 414 to 574 s each on 16 vCPUs (AMD EPYC)."]}